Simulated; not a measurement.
{"formula": "TcAuAl2", "space_group": "P4/mmm", "property": "Bader charges", "method": {"name": "r²SCAN, with Bader's analysis of the density", "program": "our DFT code", "known_error": "In our tests on over 100 crystals, our DFT code's and VASP's mean charges of an element differed by 0.01 e in the median, and by about 0.3 e at most, in perchlorates, where our DFT code's match a calculation with all the electrons."}, "notes": ["A Bader charge is not an oxidation state: in a salt it's usually smaller, and in an alloy it also counts how the atoms share the space.", "Our own script averages the atoms' charges, and gives any maximum of the density on a bond between two like atoms of a non-metal or metalloid to those atoms.", "Electrons between the atoms, as in an electride, count as an atom's unless the density has a maximum there.", "The values leave out spin–orbit coupling."], "values": {"mean_charges_e": {"Tc": -1.76, "Au": -2.06, "Al": 1.91}, "mean_basin_volumes_Å3": {"Tc": 22.5, "Au": 23.6, "Al": 5.9}}, "structure": {"cell": {"a": 4.203, "c": 3.281}, "sites": [["Tc", "1a", 0, 0, 0], ["Au", "1c", 0.5, 0.5, 0], ["Al", "2e", 0, 0.5, 0.5]], "relaxed_in": "r²SCAN", "starting_structure": "a calculated one from the Alexandria database"}, "ground_state": {"method": "r²SCAN", "program": "our DFT code", "energy_above_hull_meV_per_atom": 0, "magnetic_order": "none"}, "run_times": {"this_property": ["Our DFT code, r²SCAN single point with Bader charges (4 atoms, 3,388 k-points): 37 s on 4 vCPUs (Intel Xeon)."]}}